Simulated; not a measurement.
{"formula": "Ca8Bi5Te", "space_group": "I-4", "property": "orbital make-up of the electronic states", "method": {"name": "r²SCAN+rVV10, with Löwdin's projections of the states", "program": "our DFT code", "known_error": "In our tests on 61 crystals, our DFT code and VASP agreed within 0.05 eV on a centre and 1 point on a share nine times in ten, but another choice of orbitals often changes a share by 10 to 60% of itself, and typically moves a centre by 0.1 eV, or by 0.3 for an early metal's d and 0.7 for a metal's p."}, "notes": ["Our DFT code projects the states on free atoms' orbitals, made orthogonal by Löwdin's method, and our own script averages over energy, so counts and shares are approximate.", "A shell's centre is the mean energy of the middle 80% of its filled states, over all its element's atoms, and its marks are the means around their 10% and 90% points. Its count includes its share of the bonds, so a formally empty shell has one too.", "Energies are from the Fermi level, and states are counted down to −17 eV. A shell may have gaps between its marks, so its centre is a mean and needn't be a level. Weight in a distant band can pull a mark far out, and the centre too.", "Densities of states are of both spins, and are converged to about 5%, except beside narrow peaks and in dips. Those at the Fermi level are averaged over about 0.1 eV, so beside a steep edge they take in its tail.", "The rest of the states lies in shells that aren't named, such as most elements' outer s, or in no orbital, as between the atoms. Most metals' empty p shells aren't projected on, so their neighbours' counts and shares take in part of that weight.", "The empty d shell of Ca is projected on for the shares, and not for the counts.", "The d shell of Ca is wide enough to take in part of the neighbours' states, so its weight at the Fermi level can be too high.", "These states are calculated without spin–orbit coupling, which would split Bi 6p and Te 5p."], "structure": {"cell": {"a": 9.56, "c": 9.586}, "sites": [["Ca", "8g", 0.0719, 0.176, 0.3002], ["Ca", "8g", 0.076, 0.3236, 0.945], ["Bi", "2a", 0, 0, 0], ["Bi", "8g", 0.1271, 0.2514, 0.6225], ["Te", "2c", 0, 0.5, 0.25]], "relaxed_in": "r²SCAN+rVV10", "starting_structure": "a calculated one from the Alexandria database"}, "values": {"filled_shells": {"Bi 6s": {"electrons_per_atom": 1.8, "centre_eV": -9.94, "lower_mark_eV": -10.2, "upper_mark_eV": -9.2}, "Bi 6p": {"electrons_per_atom": 4.8, "centre_eV": -1.32, "lower_mark_eV": -2.7, "upper_mark_eV": -0.3}, "Te 5s": {"electrons_per_atom": 1.9, "centre_eV": -11.19, "lower_mark_eV": -11.2, "upper_mark_eV": -10.4}, "Te 5p": {"electrons_per_atom": 5.3, "centre_eV": -2.84, "lower_mark_eV": -3.4, "upper_mark_eV": -1.2}}, "states_at_the_fermi_level_per_eV_per_atom": 0.44, "mean_states_per_eV_per_atom_in_ranges_from_the_fermi_level": {"−1.5 to 0 eV": 0.82, "−0.3 to 0 eV": 0.66, "0 to 0.3 eV": 0.21, "0 to 1.5 eV": 0.048}, "shares_at_the_fermi_level_percent": {"Bi 6p": 69, "Ca 3d": 26, "Te 5p": 2, "the rest": 3}, "states_at_the_fermi_level_per_eV_per_atom_of_its_element": {"Ca 3d": 0.2, "Bi 6s": 0.003, "Bi 6p": 0.86, "Te 5s": 0.003, "Te 5p": 0.1}}, "ground_state": {"method": "r²SCAN+rVV10", "program": "our DFT code", "energy_above_hull_meV_per_atom": 0, "magnetic_order": "none"}, "notes_on_the_results": {"notes": ["Within 1.5 eV of the Fermi level the density of states, per eV and atom and averaged over about 0.1 eV, is highest (1.05) at −0.95 eV. It stays above half of that from −1.28 to −0.03 eV. Within 1.5 eV of the Fermi level it is lowest (0.000) at +1.15 eV.", "The remaining notes are on the crystal's structure and ground state.", "The ground state's Fermi level lies about 0.5 eV below a gap of about 1.3 eV, with 1 hole between them for every 14 atoms.", "Spin–orbit coupling takes the ground state's density of states at the Fermi level from 0.44 to 0.31 per eV per atom."]}, "run_times": {"this_property": ["Our DFT code, r²SCAN+rVV10 single point with density of states, 2 runs (14 atoms, 6×6×6 k-mesh, 10×10×10 k-mesh for the density of states): 1.8 min each on 16 vCPUs (AMD EPYC).", "Of these, the runs added for the analysis of the shells (methods run: r²SCAN+rVV10) used 29 vCPU-minutes.", "Of these, the runs added for the analysis of the Fermi level (methods run: r²SCAN+rVV10) used 29 vCPU-minutes.", "A calculation may also rest on runs that weren't added for it."]}}